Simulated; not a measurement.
{"material": "amorphous SiO₂/largely crystalline HfO₂ with an oxide layer of 50% B and 50% Zr", "family": "dipole layers between amorphous silica and largely crystalline hafnia", "design": {"dopant": "B", "codopant": "Zr", "share": 50}, "added_cations_1e14_per_cm2": {"B": 3.63, "Zr": 3.63}, "method": "Learned potentials made this structure. NEP89 quenched the two films, and PET-MAD relaxed them, and then, with every mass set to 25 u, melted the middle of the stack at 5000 K, held it at 3200 K for 4.5 ps, cooled it to 1400 K in 9 ps and then to 100 K, and relaxed it. r²SCAN at 500 eV (PAW, Γ point, dipole correction) then relaxed it for up to 12 steps, towards 0.12 eV/Å. Atoms tagged 0 stayed where the potentials put them, and those tagged 2 moved as one body. The undoped stacks' and crystalline oxides' values were calculated beforehand in the DFT code, with the same PAW files. A threshold shift is the vacuum step of a blank, which is the same stack with a layer of HfO₂, less this stack's.", "check_against_measurements": "This method missed its check: for six elements, differences between mean shifts were 0.32 V off, where 0.25 was allowed and predicting no change gives 0.44. That supports a large change's direction, and not its size. The other quantities are unchecked. No measured shift was compared for B. No measured shift was compared for Zr.", "limits": "There is no silicon channel, gate metal or fixed charge, and the layer was put at the interface by hand. The potentials have no explicit long-range electrostatics. PET-MAD's energies favour large dipoles more than r²SCAN's do, so it probably exaggerates differences between layers. The slab's free faces can set its gap. The melt's height is fixed by an assumed volume for each oxide, which the added thickness mostly repeats.", "note": "This is one small glass. Its step scatters from glass to glass by 0.6 to 1.2 V, depending on the layer, so only the mean of many is a prediction. A state's shares are as the DFT code divides it among the atoms, and another division would give other shares.", "zero_of_the_shifts": "The blank only adds HfO₂ to HfO₂, which should shift nothing, yet its vacuum step lies 0.26 ± 0.05 V from that of the stack with no layer, for an unknown cause. So the zero of these shifts is unsure by about that much, and those from the blank were mostly more negative than the measured ones. This layer's mean shift is negative from the blank and positive from the stack with no layer, so the calculation doesn't show which way it moves a threshold.", "threshold_shift_of_all_cells_V": {"mean": -0.126, "standard_error": 0.064, "cells": 127, "mean_from_the_stack_with_no_layer": 0.138}, "r2SCAN": {"vacuum_step_hafnia_less_silica_eV": -0.064, "slab_gap_eV": 3.017, "highest_filled_state_shares": {"O": 0.95, "Si": 0.0, "Hf": 0.04, "Zr": 0.0, "B": 0.0}, "lowest_empty_state_shares": {"O": 0.34, "Si": 0.02, "Hf": 0.0, "Zr": 0.64, "B": 0.0}, "threshold_shift_V": -1.275, "largest_force_left_eV_per_angstrom": 0.084, "dopants": {"B": {"effective_coordination_number": 2.95, "oxygen_bond_angstrom": 1.366, "share_of_its_oxygens_on_Si": 0.42, "share_of_its_oxygens_on_Hf": 0.42}, "Zr": {"effective_coordination_number": 4.94, "oxygen_bond_angstrom": 2.062, "share_of_its_oxygens_on_Si": 0.33, "share_of_its_oxygens_on_Hf": 0.57}}, "Si_O_Si_bridges": 43, "oxygens_on_one_Si": 11, "O_O_bonds": 0}, "structure_from_the_learned_potentials": {"cell_angstrom": [10.5, 10.5, 28.0], "elements": "O Si O O O O Si O O O Si O O O Si O O Si O Si O Si O O O Si O Si Si O Si Si O O O O Si O O O O O Si O O O O O Si Si Si Si O O O O O O O O Si O O Si Si Si O O Si O Si O Hf O O O Hf Hf Hf O O O Hf Hf O O O Hf Hf O O Hf O O O O Hf O O Hf Hf Hf O O O O O O Hf O Hf O O O O O Hf O Hf Hf O Hf O Hf O O O O O O Hf O Hf O O O O O Hf Hf O O O O O Zr O O O O Zr B O O O O O B O B O O B O Zr Zr", "tags": "1010111101100101101110101000101111011100001000010010101001000001011011002222222111221221121211111221122211222111212121212121212122112212121112111111111111111111111111", "positions_angstrom": [[5.659, 6.007, 12.882], [9.276, 6.598, 8.846], [1.27, 9.909, 10.03], [2.996, 5.014, 5.129], [7.505, 4.019, 12.173], [0.681, 6.392, 11.681], [9.115, 3.763, 12.339], [8.971, 0.281, 10.542], [1.563, 6.036, 6.86], [8.844, 6.429, 10.38], [0.011, 0.14, 11.018], [9.256, 2.443, 7.413], [2.486, 1.594, 8.853], [0.92, 9.498, 15.006], [8.118, 1.306, 7.302], [4.978, 9.988, 12.678], [6.117, 9.204, 15.386], [5.619, 5.34, 8.4], [3.264, 0.702, 11.21], [2.648, 0.32, 9.795], [9.432, 2.226, 12.663], [3.418, 9.474, 7.383], [2.182, 3.727, 10.697], [8.483, 7.932, 8.327], [0.306, 1.598, 14.554], [4.455, 5.193, 5.832], [5.246, 6.572, 5.469], [1.819, 4.564, 6.196], [1.098, 0.238, 14.033], [4.248, 5.209, 7.489], [3.415, 10.234, 12.518], [0.71, 3.208, 10.282], [3.431, 5.84, 11.47], [9.953, 3.997, 10.962], [0.328, 7.123, 8.792], [7.116, 8.627, 12.848], [6.015, 9.072, 11.812], [5.558, 5.474, 10.018], [0.644, 3.569, 8.7], [4.739, 2.2, 7.546], [10.146, 8.079, 6.418], [4.772, 8.794, 6.807], [9.673, 7.085, 11.636], [6.522, 4.073, 7.88], [7.016, 1.912, 6.268], [3.622, 9.763, 8.985], [6.17, 6.789, 7.927], [6.729, 1.848, 11.1], [5.922, 2.996, 6.79], [5.887, 7.631, 6.554], [7.43, 0.694, 10.23], [8.675, 8.676, 6.902], [6.56, 9.864, 10.5], [8.685, 10.321, 6.95], [0.585, 1.642, 10.601], [0.257, 4.085, 6.093], [2.465, 3.141, 6.717], [9.775, 4.538, 13.575], [2.119, 8.528, 7.236], [7.323, 1.287, 8.717], [10.026, 3.853, 7.546], [3.101, 0.407, 6.65], [5.366, 3.873, 5.53], [3.214, 4.186, 11.834], [0.922, 7.451, 7.299], [6.22, 2.991, 12.101], [2.681, 8.798, 12.194], [9.201, 5.213, 7.947], [5.037, 6.254, 11.383], [4.757, 3.611, 11.668], [3.167, 1.871, 7.398], [7.318, 8.254, 6.064], [9.541, 2.294, 21.342], [8.186, 9.298, 22.802], [2.936, 5.794, 22.812], [8.186, 5.793, 22.804], [9.554, 5.792, 21.335], [6.885, 4.041, 22.441], [9.554, 9.295, 21.333], [9.331, 5.752, 19.134], [1.374, 7.483, 16.906], [4.057, 9.256, 19.144], [1.639, 7.543, 22.442], [6.891, 7.544, 22.433], [1.515, 2.264, 19.047], [8.128, 0.558, 20.852], [5.736, 2.296, 22.87], [0.298, 9.212, 16.86], [8.095, 7.438, 18.82], [2.878, 4.036, 20.861], [9.508, 3.986, 17.242], [1.631, 0.546, 22.449], [8.469, 1.123, 14.41], [6.813, 2.256, 18.692], [6.835, 5.715, 19.044], [4.15, 0.561, 17.246], [5.123, 9.208, 17.152], [0.484, 2.294, 22.871], [5.407, 4.041, 21.057], [5.212, 2.512, 17.373], [2.662, 4.01, 18.726], [4.302, 5.794, 21.339], [0.158, 4.041, 21.059], [5.746, 5.799, 22.862], [2.696, 0.468, 13.758], [6.51, 4.167, 17.133], [2.89, 7.546, 20.858], [5.406, 0.548, 21.057], [4.29, 2.295, 21.348], [9.35, 2.293, 19.189], [2.688, 0.466, 18.681], [4.07, 5.824, 19.201], [5.747, 9.292, 22.863], [1.502, 9.23, 18.718], [5.417, 7.545, 21.045], [6.249, 1.623, 15.768], [6.884, 0.547, 22.441], [4.071, 2.389, 19.125], [4.301, 9.296, 21.341], [7.632, 10.496, 15.756], [2.927, 2.297, 22.83], [2.63, 7.503, 18.614], [8.129, 4.035, 20.853], [7.97, 4.029, 18.628], [0.494, 5.797, 22.866], [4.02, 7.476, 17.129], [2.935, 9.297, 22.813], [1.696, 3.5, 16.864], [0.158, 0.548, 21.058], [2.877, 0.558, 20.863], [5.439, 5.898, 17.57], [6.179, 6.327, 15.196], [1.633, 4.041, 22.448], [8.178, 2.296, 22.821], [1.509, 5.682, 18.65], [0.168, 7.544, 21.049], [4.001, 4.309, 17.184], [8.141, 7.546, 20.848], [8.115, 0.645, 18.828], [0.004, 5.911, 17.181], [8.966, 9.317, 19.282], [0.494, 9.291, 22.865], [4.338, 2.755, 15.268], [6.494, 7.722, 17.671], [10.257, 8.55, 11.161], [2.778, 4.221, 15.187], [0.392, 10.487, 12.578], [8.831, 8.935, 15.406], [3.999, 5.678, 14.629], [8.922, 6.915, 12.983], [1.687, 7.814, 10.873], [5.498, 2.231, 14.784], [9.246, 0.589, 17.106], [5.174, 7.833, 11.116], [9.193, 6.058, 15.376], [5.979, 2.333, 13.537], [2.583, 3.811, 13.247], [5.254, 5.997, 14.243], [6.776, 10.29, 17.677], [9.55, 1.661, 13.895], [0.844, 5.24, 15.228], [1.337, 0.567, 17.116], [10.079, 5.304, 14.652], [9.482, 7.627, 17.435], [0.208, 2.23, 17.484], [7.744, 7.565, 14.472]]}, "structure_after_r2SCAN": {"cell_angstrom": [10.5, 10.5, 28.0], "elements": "O Si O O O O Si O O O Si O O O Si O O Si O Si O Si O O O Si O Si Si O Si Si O O O O Si O O O O O Si O O O O O Si Si Si Si O O O O O O O O Si O O Si Si Si O O Si O Si O Hf O O O Hf Hf Hf O O O Hf Hf O O O Hf Hf O O Hf O O O O Hf O O Hf Hf Hf O O O O O O Hf O Hf O O O O O Hf O Hf Hf O Hf O Hf O O O O O O Hf O Hf O O O O O Hf Hf O O O O O Zr O O O O Zr B O O O O O B O B O O B O Zr Zr", "tags": "1010111101100101101110101000101111011100001000010010101001000001011011002222222111221221121211111221122211222111212121212121212122112212121112111111111111111111111111", "positions_angstrom": [[5.514, 5.926, 12.877], [9.276, 6.598, 8.846], [1.261, 9.822, 9.966], [2.996, 5.014, 5.129], [7.397, 3.981, 12.064], [0.63, 6.416, 11.643], [8.999, 3.697, 12.268], [8.861, 0.169, 10.536], [1.563, 6.036, 6.86], [8.823, 6.434, 10.372], [-0.081, -0.035, 10.961], [9.256, 2.443, 7.413], [2.486, 1.594, 8.853], [0.741, 9.36, 14.947], [8.118, 1.306, 7.302], [4.871, 9.963, 12.659], [5.977, 9.023, 15.357], [5.619, 5.34, 8.4], [3.142, 0.673, 11.232], [2.598, 0.299, 9.785], [9.27, 2.175, 12.663], [3.418, 9.474, 7.383], [2.077, 3.591, 10.72], [8.483, 7.932, 8.327], [0.124, 1.47, 14.54], [4.455, 5.193, 5.832], [5.246, 6.572, 5.469], [1.819, 4.564, 6.196], [0.951, 0.129, 14.02], [4.248, 5.209, 7.489], [3.3, 10.202, 12.537], [0.618, 3.087, 10.257], [3.325, 5.748, 11.415], [9.838, 3.875, 10.886], [0.328, 7.123, 8.792], [6.952, 8.493, 12.812], [5.88, 9.014, 11.784], [5.504, 5.461, 10.009], [0.644, 3.569, 8.7], [4.739, 2.2, 7.546], [10.146, 8.079, 6.418], [4.772, 8.794, 6.807], [9.633, 7.122, 11.628], [6.522, 4.073, 7.88], [7.016, 1.912, 6.268], [3.622, 9.763, 8.985], [6.17, 6.789, 7.927], [6.612, 1.758, 11.101], [5.922, 2.996, 6.79], [5.887, 7.631, 6.554], [7.341, 0.627, 10.222], [8.675, 8.676, 6.902], [6.439, 9.802, 10.466], [8.685, 10.321, 6.95], [0.462, 1.506, 10.484], [0.257, 4.085, 6.093], [2.465, 3.141, 6.717], [9.665, 4.554, 13.431], [2.119, 8.528, 7.236], [7.323, 1.287, 8.717], [10.026, 3.853, 7.546], [3.101, 0.407, 6.65], [5.366, 3.873, 5.53], [3.12, 4.091, 11.82], [0.922, 7.451, 7.299], [6.122, 2.944, 12.063], [2.59, 8.757, 12.198], [9.201, 5.213, 7.947], [4.924, 6.195, 11.379], [4.659, 3.534, 11.595], [3.167, 1.871, 7.398], [7.318, 8.254, 6.064], [9.315, 2.109, 21.317], [7.96, 9.113, 22.777], [2.709, 5.609, 22.787], [7.96, 5.609, 22.779], [9.328, 5.608, 21.31], [6.658, 3.857, 22.416], [9.328, 9.11, 21.308], [9.126, 5.562, 19.105], [1.176, 7.313, 16.849], [3.84, 9.079, 19.104], [1.413, 7.359, 22.417], [6.665, 7.36, 22.408], [1.301, 2.091, 19.02], [7.901, 0.373, 20.827], [5.51, 2.111, 22.845], [0.102, 9.012, 16.805], [7.895, 7.262, 18.802], [2.652, 3.852, 20.836], [9.301, 3.817, 17.204], [1.405, 0.361, 22.424], [8.327, 0.84, 14.271], [6.6, 2.086, 18.666], [6.64, 5.537, 19.013], [3.936, 0.39, 17.203], [4.925, 9.036, 17.103], [0.258, 2.109, 22.846], [5.18, 3.857, 21.032], [5.014, 2.325, 17.36], [2.451, 3.827, 18.709], [4.076, 5.61, 21.314], [-0.068, 3.857, 21.034], [5.52, 5.614, 22.837], [2.564, 0.38, 13.797], [6.302, 3.992, 17.11], [2.664, 7.362, 20.833], [5.179, 0.363, 21.032], [4.063, 2.111, 21.324], [9.137, 2.118, 19.162], [2.474, 0.286, 18.652], [3.863, 5.647, 19.174], [5.521, 9.108, 22.838], [1.291, 9.042, 18.68], [5.19, 7.361, 21.02], [6.092, 1.491, 15.713], [6.658, 0.362, 22.416], [3.858, 2.209, 19.089], [4.075, 9.111, 21.316], [7.446, 10.375, 15.725], [2.701, 2.112, 22.805], [2.433, 7.333, 18.584], [7.902, 3.85, 20.828], [7.764, 3.848, 18.602], [0.268, 5.613, 22.841], [3.821, 7.305, 17.094], [2.709, 9.112, 22.788], [1.504, 3.323, 16.828], [-0.068, 0.364, 21.033], [2.65, 0.373, 20.838], [5.24, 5.727, 17.565], [6.067, 6.179, 15.183], [1.407, 3.856, 22.423], [7.952, 2.111, 22.796], [1.312, 5.508, 18.61], [-0.058, 7.36, 21.024], [3.799, 4.137, 17.163], [7.915, 7.362, 20.823], [7.901, 0.468, 18.803], [-0.196, 5.726, 17.173], [8.752, 9.143, 19.238], [0.268, 9.107, 22.84], [4.18, 2.627, 15.229], [6.27, 7.571, 17.698], [10.225, 8.572, 11.088], [2.629, 4.1, 15.201], [0.328, 10.453, 12.524], [8.665, 8.789, 15.456], [3.868, 5.564, 14.651], [8.926, 7.015, 12.996], [1.699, 7.766, 10.834], [5.369, 2.168, 14.754], [9.0, 0.49, 17.057], [4.998, 7.783, 11.104], [9.032, 5.924, 15.315], [5.904, 2.392, 13.542], [2.509, 3.728, 13.24], [5.116, 5.881, 14.253], [6.546, 10.147, 17.646], [9.382, 1.504, 13.84], [0.688, 5.091, 15.187], [1.104, 0.382, 17.101], [9.947, 5.212, 14.585], [9.289, 7.428, 17.422], [-0.003, 2.064, 17.456], [7.612, 7.451, 14.465]]}, "run_times": ["melt and quench of 2 cells with the learned potential PET-MAD, 64 runs (166 atoms): 2,030 to 6,661 s each on 4 vCPUs (AMD EPYC, Intel Xeon).", "r²SCAN relaxation, 127 runs (166 atoms): 93 to 760 s each on 16 vCPUs (AMD EPYC, Intel Xeon).", "HSE06 single point, 4 runs (166 atoms): 392 to 608 s each on 16 vCPUs (AMD EPYC)."]}